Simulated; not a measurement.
{"formula": "CePO4", "space_group": "P2_1/c", "property": "the elastic constants, and the bulk, shear and Young's moduli", "method": {"name": "small strains, starting from the crystal as relaxed in r²SCAN+D3", "program": "our DFT code", "run_in": "r²SCAN+D3", "as_run": ["Our DFT code strained the relaxed crystal, in r²SCAN+D3."], "in_general": "The cell is strained slightly along each independent direction, its atoms are relaxed, and the elastic constants are read from the stresses, in the ground state's own method and magnetic order. The moduli are Hill's means for a dense polycrystal at 0 K. They say how a perfect crystal gives at first, and nothing of when it yields or breaks. Our DFT code, VASP or ABINIT gives the forces and stresses, and our own scripts fit the constants to them. Outside our DFT code they also relax the atoms, and they correct VASP's stress for its cutoff."}, "notes": ["Our DFT code strained the relaxed crystal, in r²SCAN+D3."], "caution": "Some of these results are doubtful; see the notes after them.", "structure": {"cell": {"a": 6.457, "b": 7.019, "c": 8.195, "beta": 126.4}, "sites": [["Ce", "4e", 0.1821, 0.1595, 0.2836], ["P", "4e", 0.3079, 0.6638, 0.1947], ["O", "4e", 0.116, 0.6679, 0.6173], ["O", "4e", 0.194, 0.5065, 0.2502], ["O", "4e", 0.3313, 0.6069, 0.0249], ["O", "4e", 0.4162, 0.2146, 0.1277]], "relaxed_in": "r²SCAN+D3", "starting_structure": "a measured one from the Crystallography Open Database"}, "values": {"bulk_modulus_in_GPa": null, "shear_modulus_in_GPa": null, "Young's_modulus_in_GPa": null}, "notes_on_the_results": {"notes": ["Stiffness: no reliable result. The energy jumps in a strained cell, as it does where the electrons end in another state, so the stresses give no reliable elastic constants.", "A linear fit to the stresses all the same gives, in GPa, C₁₁ = 264, C₁₂ = 75.3, C₁₃ = 73.5, C₂₂ = 220, C₂₃ = 76.1, C₃₃ = 197, C₄₄ = 52.5, C₅₅ = 52.9, C₆₆ = 56.4, C₁₅ = 2.7, C₂₅ = −17.6, C₃₅ = −18.9, C₄₆ = −13.4 (atoms relaxed under strains of about 1%, x along a and y in the plane of a and b). Hill's mean of those gives a bulk modulus of 123 GPa and a shear modulus of 60.2 GPa. These numbers may be far off, and don't count as results."]}, "run_times": {"this_calculation": ["Our DFT code, r²SCAN+D3 relaxation in a fixed cell for the elastic constants, 3 runs (24 atoms, 180 k-points, spin-polarised): from 3.8 min (3 steps) to 8.5 min (6 steps) on 16 vCPUs (AMD EPYC), summing to 17 min.", "Our DFT code, r²SCAN+D3 relaxation in a fixed cell for the elastic constants, 6 runs (24 atoms, 180 k-points, spin-polarised, 6 steps): 12 to 27 min each on 32 vCPUs, summing to 1.7 h.", "Our DFT code, r²SCAN+D3 relaxation in a fixed cell for the elastic constants, with its SCF unconverged, 6 runs (24 atoms, 180 k-points, spin-polarised): 2.9 to 9.4 min each on 16 vCPUs, summing to 34 min.", "Our DFT code, r²SCAN+D3 single point for the elastic constants (24 atoms, 180 k-points, spin-polarised): 3.5 min on 16 vCPUs (AMD EPYC).", "Together these used 70 vCPU-hours."]}}